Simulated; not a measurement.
{"material": "amorphous TiZrO₄ on 4H-SiC", "family": "amorphous insulators on GaN and silicon carbide", "design": {"channel": "4H-SiC", "host": "Zr", "guest": "Ti", "share": 0.5, "nitrogen": 0}, "what": "one cell of amorphous TiZrO₄", "formula": "Ti17Zr17O68", "method": "Quenched from the melt with the learned potential PET-MAD, which also gave the vibrations, and relaxed with its cell in r²SCAN (our DFT code). The gap with vibrations is from one snapshot, so its difference from the gap at rest is noisy. A gap is at Γ. It passes over one filled level for every 20 anions, and up to as many empty ones that are spread over fewer than ten atoms. The optical permittivity is from r²SCAN in VASP.", "check_against_measurements": {"summary": "Barriers for holes were compared with 18 photoemission values from three groups, mostly of simple oxides on GaN. A change of insulator within one group's values was 0.63 eV off, against 1.03 eV for predicting no change, but among the metal oxides alone it was hardly better than predicting no change. Barriers for electrons failed the same check (1.6 eV off, no better than no change), and oxynitrides, the interface's own dipole and the other properties are unchecked.", "properties": {"barrier for holes": {"bar": "missed, with an error in a change of 0.63 eV, where 0.5 was allowed and predicting no change gives 1.03", "least_change_taken_as_resolved": "0.65 eV"}}, "failed": {"barrier for electrons": "an error in a change of 1.63 eV, against a bar of 0.50 and 1.60 for predicting no change"}}, "caveats": ["The hybrid's gaps of these glasses can miss those of real films by about 2 eV either way. Silica's is 9.9 eV against a measured 8.9 (Afanas'ev and Stesmans, 2000), and MgO's barriers on GaN are 2.3 eV for holes and 0.1 for electrons, against a measured 1.2 and 2.8 (Supardan and colleagues, 2019)."], "caution": "Some of these results are doubtful; see the notes after them.", "quench_ps": 13.8, "partly_crystallised": false, "density_g_cm3": 4.255, "optical_permittivity_zz": 4.54, "gap_ev": {"r2scan": 3.559, "hse06": 4.616, "dielectric_dependent_pbe0": 5.097, "dielectric_dependent_pbe0_with_vibrations": 4.943}, "cations": {"Ti": {"anions_around": 5.294, "median_bond_angstrom": 1.917}, "Zr": {"anions_around": 6.353, "median_bond_angstrom": 2.122}}, "largest_force_left_ev_angstrom": 0.075, "structure_from_learned_potential": {"lattice_angstrom": [[11.179, 0.0, 0.0], [0.0, 11.179, 0.0], [0.0, 0.0, 11.179]], "sites_fractional": [["Ti", 0.713, 0.8611, 0.6205], ["Ti", 0.8228, 0.4779, 0.3061], ["O", 0.1656, 0.4506, 0.3068], ["O", 0.5557, 0.3767, 0.003], ["Zr", 0.9462, 0.3272, 0.6791], ["O", 0.7566, 0.0194, 0.6865], ["O", 0.1788, 0.838, 0.0137], ["Zr", 0.808, 0.1685, 0.2686], ["O", 0.4203, 0.6533, 0.9759], ["O", 0.3262, 0.8435, 0.8346], ["Ti", 0.2096, 0.3619, 0.8656], ["O", 0.7923, 0.9832, 0.2167], ["O", 0.8018, 0.3686, 0.004], ["Zr", 0.5798, 0.6172, 0.6473], ["Zr", 0.9153, 0.0431, 0.8038], ["Ti", 0.5302, 0.1559, 0.271], ["O", 0.2588, 0.2417, 0.7722], ["O", 0.6407, 0.7418, 0.5097], ["O", 0.7091, 0.5077, 0.5808], ["O", 0.392, 0.4412, 0.3671], ["Ti", 0.2616, 0.3156, 0.341], ["O", 0.2094, 0.853, 0.6119], ["O", 0.4276, 0.8496, 0.096], ["O", 0.506, 0.0011, 0.2944], ["O", 0.2373, 0.67, 0.1879], ["O", 0.8564, 0.0736, 0.4165], ["O", 0.2392, 0.0764, 0.0449], ["O", 0.2615, 0.0821, 0.4718], ["Ti", 0.1027, 0.5738, 0.6896], ["O", 0.4871, 0.0462, 0.9168], ["Zr", 0.0706, 0.5913, 0.2612], ["Zr", 0.5465, 0.0632, 0.752], ["O", 0.0197, 0.7069, 0.1095], ["Zr", 0.8549, 0.6383, 0.5603], ["Zr", 0.5393, 0.8553, 0.3945], ["O", 0.4872, 0.7178, 0.2879], ["O", 0.7805, 0.0709, 0.9477], ["O", 0.1493, 0.6752, 0.8194], ["O", 0.3957, 0.238, 0.266], ["Zr", 0.1098, 0.1753, 0.1053], ["Zr", 0.0211, 0.7853, 0.9264], ["O", 0.7442, 0.7136, 0.6993], ["O", 0.4882, 0.4303, 0.6469], ["O", 0.0164, 0.9474, 0.1957], ["Zr", 0.2321, 0.9213, 0.4289], ["O", 0.3085, 0.4925, 0.8548], ["O", 0.0305, 0.7005, 0.6055], ["O", 0.6127, 0.5502, 0.8357], ["O", 0.8664, 0.3286, 0.3199], ["O", 0.6524, 0.1887, 0.3818], ["Ti", 0.3906, 0.7001, 0.1436], ["O", 0.0674, 0.0335, 0.6843], ["Ti", 0.8427, 0.6893, 0.1135], ["Zr", 0.6489, 0.3376, 0.6676], ["O", 0.8182, 0.7515, 0.2581], ["O", 0.4712, 0.5923, 0.4927], ["Zr", 0.3467, 0.954, 0.9817], ["O", 0.9542, 0.8569, 0.7665], ["O", 0.7018, 0.5975, 0.05], ["Ti", 0.3221, 0.6564, 0.842], ["O", 0.9474, 0.5097, 0.6436], ["O", 0.4724, 0.5461, 0.1593], ["O", 0.6611, 0.4991, 0.3215], ["O", 0.6596, 0.9613, 0.4866], ["O", 0.0715, 0.76, 0.3297], ["O", 0.2588, 0.9067, 0.255], ["O", 0.5557, 0.8829, 0.6989], ["Ti", 0.5486, 0.5329, 0.0033], ["Zr", 0.9108, 0.8963, 0.3428], ["Ti", 0.0419, 0.8743, 0.6173], ["O", 0.0642, 0.256, 0.5721], ["O", 0.399, 0.858, 0.4965], ["O", 0.9578, 0.2105, 0.8114], ["O", 0.923, 0.157, 0.1243], ["O", 0.0011, 0.9866, 0.9551], ["O", 0.6195, 0.2276, 0.815], ["O", 0.7975, 0.2549, 0.5842], ["O", 0.6503, 0.1842, 0.1538], ["O", 0.1524, 0.318, 0.0116], ["O", 0.8637, 0.8302, 0.5266], ["Ti", 0.3715, 0.8671, 0.6768], ["Ti", 0.7226, 0.1166, 0.5214], ["Ti", 0.3652, 0.4608, 0.5394], ["Zr", 0.7892, 0.5147, 0.898], ["O", 0.789, 0.389, 0.7709], ["O", 0.9083, 0.5309, 0.1768], ["O", 0.8481, 0.8302, 0.0228], ["O", 0.0836, 0.4259, 0.7829], ["O", 0.5807, 0.1748, 0.6008], ["O", 0.2301, 0.5372, 0.5989], ["Ti", 0.8702, 0.995, 0.0675], ["Ti", 0.5091, 0.5504, 0.3291], ["O", 0.2866, 0.3119, 0.5086], ["O", 0.3756, 0.0306, 0.6896], ["Ti", 0.139, 0.8331, 0.1762], ["O", 0.4108, 0.682, 0.7086], ["Zr", 0.6864, 0.2441, 0.9833], ["Zr", 0.1994, 0.1593, 0.6214], ["O", 0.0517, 0.9415, 0.4637], ["O", 0.1546, 0.2146, 0.2681], ["O", 0.9172, 0.6313, 0.9175], ["O", 0.9219, 0.567, 0.4026]]}, "structure_after_r2scan": {"lattice_angstrom": [[10.57, 0.012, 0.136], [0.012, 11.864, -0.107], [0.136, -0.107, 10.747]], "sites_fractional": [["Ti", 0.7029, 0.8431, 0.5926], ["Ti", 0.7909, 0.489, 0.3664], ["O", 0.1338, 0.4378, 0.2636], ["O", 0.6237, 0.4233, 0.0021], ["Zr", 0.9356, 0.3333, 0.7132], ["O", 0.7945, 0.0201, 0.6716], ["O", 0.1589, 0.8276, 0.0107], ["Zr", 0.8193, 0.1904, 0.2785], ["O", 0.3992, 0.6785, 0.978], ["O", 0.3334, 0.8703, 0.8402], ["Ti", 0.2361, 0.3474, 0.8681], ["O", 0.7878, 0.0097, 0.2104], ["O", 0.8653, 0.413, 0.9999], ["Zr", 0.5778, 0.607, 0.6391], ["Zr", 0.9536, 0.0586, 0.7827], ["Ti", 0.5285, 0.1654, 0.2631], ["O", 0.302, 0.263, 0.7438], ["O", 0.6117, 0.7524, 0.4977], ["O", 0.7322, 0.5335, 0.5348], ["O", 0.3539, 0.4385, 0.3659], ["Ti", 0.228, 0.3129, 0.3248], ["O", 0.2378, 0.844, 0.5823], ["O", 0.4769, 0.8287, 0.136], ["O", 0.501, 0.0172, 0.2629], ["O", 0.1978, 0.6756, 0.2007], ["O", 0.8818, 0.0911, 0.42], ["O", 0.2714, 0.0626, 0.078], ["O", 0.2543, 0.0953, 0.445], ["Ti", 0.1057, 0.5523, 0.715], ["O", 0.5077, 0.0113, 0.9472], ["Zr", 0.0392, 0.5772, 0.2394], ["Zr", 0.6243, 0.0494, 0.8122], ["O", 0.9768, 0.6423, 0.0583], ["Zr", 0.8846, 0.6372, 0.5889], ["Zr", 0.5587, 0.8585, 0.3257], ["O", 0.4496, 0.7055, 0.3162], ["O", 0.7783, 0.0253, 0.9203], ["O", 0.1667, 0.6587, 0.839], ["O", 0.381, 0.2425, 0.2639], ["Zr", 0.1099, 0.1425, 0.0958], ["Zr", 0.0072, 0.749, 0.9076], ["O", 0.7295, 0.7116, 0.6891], ["O", 0.5034, 0.4041, 0.6295], ["O", 0.0232, 0.976, 0.192], ["Zr", 0.2567, 0.9379, 0.4123], ["O", 0.3623, 0.4414, 0.9218], ["O", 0.0669, 0.6893, 0.6206], ["O", 0.5824, 0.5634, 0.8273], ["O", 0.8482, 0.3493, 0.3375], ["O", 0.6483, 0.1755, 0.3916], ["Ti", 0.3715, 0.7013, 0.1623], ["O", 0.0975, 0.0071, 0.6582], ["Ti", 0.8167, 0.7084, 0.1424], ["Zr", 0.6307, 0.3007, 0.6988], ["O", 0.7337, 0.7987, 0.2661], ["O", 0.4517, 0.5692, 0.5037], ["Zr", 0.368, 0.9334, 0.0256], ["O", 0.9758, 0.8643, 0.7719], ["O", 0.7079, 0.6588, 0.0292], ["Ti", 0.3299, 0.7193, 0.8352], ["O", 0.98, 0.4807, 0.6214], ["O", 0.4409, 0.5546, 0.1522], ["O", 0.6234, 0.4771, 0.3199], ["O", 0.6999, 0.9504, 0.4514], ["O", 0.9718, 0.7669, 0.2603], ["O", 0.2635, 0.8798, 0.2327], ["O", 0.5743, 0.9092, 0.7002], ["Ti", 0.4946, 0.5183, 0.9771], ["Zr", 0.8829, 0.9137, 0.3504], ["Ti", 0.0614, 0.8558, 0.6056], ["O", 0.0455, 0.2002, 0.6802], ["O", 0.4353, 0.9048, 0.4751], ["O", 0.8793, 0.2179, 0.8473], ["O", 0.8987, 0.1803, 0.1021], ["O", 0.0216, 0.0394, 0.9556], ["O", 0.6226, 0.2215, 0.8642], ["O", 0.7935, 0.2531, 0.5976], ["O", 0.6602, 0.2171, 0.156], ["O", 0.1716, 0.2663, 0.9903], ["O", 0.878, 0.8122, 0.5288], ["Ti", 0.3983, 0.8959, 0.6531], ["Ti", 0.7365, 0.1064, 0.5329], ["Ti", 0.357, 0.4318, 0.5442], ["Zr", 0.7768, 0.5335, 0.9146], ["O", 0.7635, 0.4084, 0.7717], ["O", 0.8337, 0.5661, 0.219], ["O", 0.8833, 0.8389, 0.035], ["O", 0.0884, 0.417, 0.813], ["O", 0.5911, 0.14, 0.6402], ["O", 0.2583, 0.5118, 0.6536], ["Ti", 0.8732, 0.9952, 0.0593], ["Ti", 0.4752, 0.5433, 0.33], ["O", 0.2393, 0.3094, 0.5032], ["O", 0.353, 0.0363, 0.6793], ["Ti", 0.109, 0.8352, 0.172], ["O", 0.429, 0.7149, 0.6971], ["Zr", 0.76, 0.2764, 0.994], ["Zr", 0.2222, 0.1522, 0.619], ["O", 0.0656, 0.9066, 0.4348], ["O", 0.1111, 0.2139, 0.2658], ["O", 0.9185, 0.6171, 0.8072], ["O", 0.943, 0.5796, 0.412]]}, "notes_on_the_results": {"known_limit": "Against 12 measured cases on GaN and SiC, ten of this method's conduction edges were within about 0.8 eV, as often high as low. MgO's was about 3 eV too low, and that of an oxide of Al and Ti 1.5 eV too high. So a change in the barrier for electrons between insulators was no better than predicting none. "}, "run_times": ["r²SCAN and HSE06 on the channel's crystal in our DFT code (8 atoms): 8 s on 16 vCPUs (Intel Xeon).", "melt, quench and vibrations of the glass with PET-MAD, 6 runs (102 atoms): 2,194 to 2,391 s each on 4 vCPUs (AMD EPYC).", "r²SCAN relaxation of the glass in our DFT code, 6 runs (102 atoms): 197 to 499 s each on 16 vCPUs (AMD EPYC, Intel Xeon).", "levels of the glass in our DFT code, once with HSE06 and twice with dielectric-dependent PBE0, 6 runs (102 atoms): 235 to 351 s each on 16 vCPUs (AMD EPYC, Intel Xeon).", "melt and quench of the insulator on the channel with PET-MAD, 10 runs (276 atoms): 618 to 2,165 s each on 16 vCPUs (AMD EPYC, Intel Xeon).", "r²SCAN relaxation of the stack in our DFT code, 10 runs (372 atoms): 172 to 647 s each on 16 vCPUs (AMD EPYC, Intel Xeon)."]}